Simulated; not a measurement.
{"formula": "CaCu3Si2", "space_group": "C2/m", "property": "relaxed structure and formation energy", "method": {"name": "r²SCAN", "program": "dft", "known_error": "On alloys and other crystals with few anions or none in our tests, it missed measured formation enthalpies by 0.05 eV per atom and volumes by 1.5% on average. Its competing phases and elements may have used any of our builds. Put on one zero, their energies agreed within 0.13 meV per atom in nine of ten, but about one magnetic run in fifty ended in another state."}, "notes": ["A learned potential took the relaxation's first steps, and DFT finished it. No distortion of lower symmetry was looked for, except any that an order of spins or orbitals brings, so the crystal may be unstable against one.", "The hull is built from a list of measured and predicted phases of these elements, in the same method. Most of those were relaxed by a learned potential and then loosely by DFT, which in a few left the potential's cell as it was.", "In our tests the cohesive energies of 22 transition metals missed by 0.4 eV per atom on average, and a compound carries its elements' errors in proportion.", "The states at the Fermi level are averaged over about 0.1 eV.", "A label such as Cu1 counts that element's sites, in the structure's order.", "The formation energy is relative to fcc Ca, fcc Cu and diamond Si.", "Our list of phases has no other structure of this formula, so none was compared."], "values": {"formation_energy_eV_per_atom": -0.303, "energy_above_hull_meV_per_atom": 57, "cohesive_energy_eV_per_atom": 4.15, "band_gap_eV": 0.0, "states_at_fermi_level_per_eV_per_atom": 0.42, "unenhanced_sommerfeld_coefficient_mJ_per_K2_per_mol_of_atoms": 0.99, "density_g_per_cm3": 5.07, "volume_Å3_per_atom": 15.68, "magnetic_order": "none", "dimensions_of_bonding": 3, "is_polar": false, "nearest_neighbours_Å": {"Cu–Si": 2.32, "Ca–Si": 3.06}, "neighbours": {"Ca": "7 Si (2 at 3.06, 2 at 3.10 and 3 at 3.13 Å) and 8 Cu at 3.17 to 3.47 Å", "Cu1": "3 Si (2 at 2.32 and 1 at 2.38 Å), 7 Cu at 2.51 to 2.83 Å and 2 Ca at 3.21 and 3.26 Å [1 more Si at 3.19 Å]", "Cu2": "4 Si (1 at 2.36, 1 at 2.39 and 2 at 2.49 Å), 5 Cu (1 at 2.47, 2 at 2.67 and 2 at 2.83 Å) and 3 Ca (2 at 3.17 and 1 at 3.32 Å)", "Cu3": "3 Si (1 at 2.35 and 2 at 2.40 Å), 6 Cu at 2.47 to 2.76 Å and 3 Ca (2 at 3.29 and 1 at 3.47 Å) [1 more Si at 3.19 Å]", "Si1": "6 Cu at 2.36 to 2.49 Å and 3 Ca (2 at 3.06 and 1 at 3.13 Å)", "Si2": "4 Cu (2 at 2.32, 1 at 2.35 and 1 at 2.39 Å), 1 Si at 2.34 Å and 4 Ca (2 at 3.10 and 2 at 3.13 Å)"}, "shortest_distances_of_other_pairs_Å": {"Ca–Ca": 3.89}, "lowest_mixture_of_other_formulas": [{"formula": "CaCu2Si2", "space_group": "I4/mmm", "share_of_atoms": 0.833, "formation_energy_eV_per_atom": -0.432, "structure_is_from": "the Materials Project"}, {"formula": "Cu", "share_of_atoms": 0.167}], "energy_above_that_mixture_meV_per_atom": 57}, "structure": {"cell": {"a": 14.869, "b": 3.895, "c": 7.121, "beta": 114.17}, "sites": [["Ca", "4i", 0.1538, 0, 0.0711], ["Cu", "4i", 0.0338, 0, 0.3647], ["Cu", "4i", 0.3173, 0, 0.5581], ["Cu", "4i", 0.4087, 0, 0.3361], ["Si", "4i", 0.1855, 0, 0.6625], ["Si", "4i", 0.4809, 0, 0.8236]], "relaxed_in": "r²SCAN", "before_relaxation": {"source": "a calculated one from the Alexandria database", "space_group": "C2/m", "cell": {"a": 14.993, "b": 3.914, "c": 7.186, "beta": 114.34}, "sites": [["Ca", "4i", 0.1542, 0, 0.0709], ["Cu", "4i", 0.0347, 0, 0.3663], ["Cu", "4i", 0.3173, 0, 0.5579], ["Cu", "4i", 0.4072, 0, 0.3298], ["Si", "4i", 0.1866, 0, 0.6668], ["Si", "4i", 0.4806, 0, 0.8253]]}}, "notes_on_the_results": {"notes": ["No lower state came from starting with parallel or opposed spins."]}, "run_times": {"relaxation_and_ground_state": ["The learned potential PET-MAD, first guess at the structure, which DFT may not use (12 atoms): 16 s on 4 vCPUs (Intel Xeon).", "r²SCAN single point, 4 runs (12 atoms): from 15 s (48 k-points, spin-polarised) to 18 s (240 k-points, light settings) on 4 vCPUs (AMD EPYC), summing to 65 s.", "r²SCAN single point, 9 runs: from 8 s (12 atoms, 200 k-points, spin-polarised, light settings) to 31 s (24 atoms, 96 k-points, spin-polarised, light settings) on 16 vCPUs, summing to 2.0 min.", "r²SCAN relaxation, 2 runs (12 atoms): 16 s (240 k-points, 6 steps) and 17 s (525 k-points, 4 steps) on 16 vCPUs (AMD EPYC).", "r²SCAN single point with band energies (12 atoms, 240 k-points, bands at 386 k-points): 19 s on 16 vCPUs (AMD EPYC).", "Together these used 52 vCPU-minutes."]}}